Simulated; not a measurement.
{"formula": "V3Si", "space_group": "Pm-3n", "property": "relaxed structure and ground state", "method": {"name": "vdW-DF2", "program": "VASP 6.6.1", "in_general": "The crystal is relaxed with density functional theory in VASP, a plane-wave PAW code, using vdW-DF2, a nonlocal van der Waals functional, with spin. DFT starts from a learned potential's guess (PET-MAD or PET-OMat) where that lies near the starting structure, and from the starting structure too where the guess goes far. A few collinear magnetic orders are tried wherever a moment survives, and the relaxation keeps the starting symmetry unless such an order lowers it. All this is at 0 K, for perfectly ordered crystals, without zero-point energy, spin–orbit coupling or a Hubbard U. VASP gives the energies, forces and stresses, and our own optimiser moves the atoms and the cell, with the stress corrected for the finite cutoff."}, "values": {"volume_Å3_per_atom": 13.58, "density_g_per_cm3": 5.53, "formation_energy_eV_per_atom": -0.273, "band_gap_eV": 0.0, "magnetic_order": "none"}, "structure": {"cell": {"a": 4.771}, "sites": [["V", "6c", 0.25, 0, 0.5], ["Si", "2a", 0, 0, 0]], "relaxed_in": "vdW-DF2", "starting_structure": "a measured one from the Crystallography Open Database", "before_relaxation": {"space_group": "Pm-3n", "cell": {"a": 4.732}, "sites": [["V", "6c", 0.25, 0, 0.5], ["Si", "2a", 0, 0, 0]]}}, "measured": ["Measured at an unlisted temperature: a = 4.732 Å (Kitchingman et al., Journal of Applied Crystallography 12, 473, 1979; COD 2300555). The relaxed volume is 2.5% larger."], "notes_on_the_results": {"notes": ["Relaxed V₃Si: space group Pm-3n, 8 atoms in the primitive cell, 13.58 Å³ per atom, 5.53 g/cm³", "Neighbours: V has 10 V (2 at 2.39 and 8 at 2.92 Å) and 4 Si at 2.67 Å. Si has 12 V at 2.67 Å [icosahedron].", "Formation energy: −0.273 eV per atom, from bcc V (space group Im-3m) and Si (space group Fd-3m).", "Magnetism: no moments. No lower state came from starting with parallel or opposed spins. The first, coarse run had moments, which died in the relaxation.", "Band gap (vdW-DF2): none, so it is a metal. The density of states at the Fermi level, averaged over about 0.1 eV, is 2.05 per eV per atom."]}, "run_times": {"this_calculation": ["VASP, vdW-DF2 single point, 8 runs (8 atoms): from 34 s (256 k-points, light settings) to 2.1 min (256 k-points, spin-polarised, light settings) on 16 vCPUs, summing to 9.9 min.", "VASP, vdW-DF2 single point, 3 runs (16 atoms, 128 k-points, spin-polarised, light settings): 3.0 to 3.9 min each on 32 vCPUs, summing to 10 min.", "The learned potential PET-OMat, finite-difference Hessian to precondition DFT's relaxation, 2 runs (8 atoms): 8 to 11 s each on 4 vCPUs (Intel Xeon).", "VASP, vdW-DF2 relaxation, 2 runs (8 atoms, 256 k-points, spin-polarised, 3 steps): 2.6 to 3.4 min each on 16 vCPUs (Intel Xeon).", "VASP, vdW-DF2 single point with band energies (8 atoms, 500 k-points, bands at 72 k-points): 1.8 min on 16 vCPUs (AMD EPYC).", "Together these used 10 vCPU-hours."]}}